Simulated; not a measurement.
{"formula": "NdNi4Si", "space_group": "Cmmm", "property": "orbital make-up of the electronic states", "method": {"name": "r²SCAN, with Löwdin's projections of the states", "program": "our DFT code", "known_error": "In our tests on 61 crystals, our DFT code and VASP agreed within 0.05 eV on a centre and 1 point on a share nine times in ten, but another choice of orbitals often changes a share by 10 to 60% of itself, and typically moves a centre by 0.1 eV, or by 0.3 for an early metal's d and 0.7 for a metal's p."}, "notes": ["Our DFT code projects the states on free atoms' orbitals, made orthogonal by Löwdin's method, and our own script averages over energy, so counts and shares are approximate.", "A shell's centre is the mean energy of the middle 80% of its filled states, over all its element's atoms, and its marks are the means around their 10% and 90% points. Its count includes its share of the bonds, so a formally empty shell has one too.", "Energies are from the Fermi level, and states are counted down to −12 eV, or −17 for Nd 5d and Si 3p. A shell may have gaps between its marks, so its centre is a mean and needn't be a level. Weight in a distant band can pull a mark far out, and the centre too.", "Densities of states are of both spins, and are converged to about 5%, except beside narrow peaks and in dips. Those at the Fermi level are averaged over about 0.1 eV, so beside a steep edge they take in its tail.", "The rest of the states lies in shells that aren't named, such as most elements' outer s, or in no orbital, as between the atoms. Most metals' empty p shells aren't projected on, so their neighbours' counts and shares take in part of that weight.", "The d shell of Nd is wide enough to take in part of the neighbours' states, so its weight in the filled states and at the Fermi level can be too high.", "The remaining notes are on the crystal's structure and ground state.", "Nd is calculated as trivalent, with its 4f electrons held in the core, so their moment and levels are left out. Its PAW file is pslibrary's, regenerated with an added f projector that was set by agreement with VASP."], "structure": {"cell": {"a": 5.136, "b": 8.215, "c": 3.93}, "sites": [["Nd", "2a", 0, 0, 0], ["Ni", "4f", 0.25, 0.25, 0.5], ["Ni", "4i", 0, 0.3423, 0], ["Si", "2c", 0.5, 0, 0.5]], "relaxed_in": "r²SCAN", "starting_structure": "a calculated one from the Materials Project"}, "values": {"filled_shells": {"Nd 5d": {"electrons_per_atom": 2.5, "centre_eV": -2.93, "lower_mark_eV": -6.2, "upper_mark_eV": -0.7}, "Ni 3d": {"electrons_per_atom": 8.9, "centre_eV": -2.0, "lower_mark_eV": -3.6, "upper_mark_eV": -0.8}, "Si 3p": {"electrons_per_atom": 3.1, "centre_eV": -4.22, "lower_mark_eV": -6.2, "upper_mark_eV": -1.3}}, "states_at_the_fermi_level_per_eV_per_atom": 0.64, "mean_states_per_eV_per_atom_in_ranges_from_the_fermi_level": {"−1.5 to 0 eV": 1.63, "−0.3 to 0 eV": 0.56, "0 to 0.3 eV": 0.58, "0 to 1.5 eV": 0.56}, "shares_at_the_fermi_level_percent": {"Ni 3d": 60, "Nd 5d": 14, "Si 3p": 10, "the rest": 17}, "states_at_the_fermi_level_per_eV_per_atom_of_its_element": {"Nd 5d": 0.52, "Ni 3d": 0.57, "Si 3p": 0.38}}, "ground_state": {"method": "r²SCAN", "program": "our DFT code", "energy_above_hull_meV_per_atom": 0, "magnetic_order_without_4f_moments": "none"}, "notes_on_the_results": {"notes": ["Within 1.5 eV of the Fermi level the density of states, per eV and atom and averaged over about 0.1 eV, is highest (3.04) at −1.15 eV. It stays above half of that from −1.68 to −0.68 eV, which reaches beyond those 1.5 eV. Within 1.5 eV of the Fermi level it is lowest (0.39) at the upper end of that range."]}, "run_times": {"this_property": ["Our DFT code, r²SCAN single point with density of states (6 atoms, 576 k-points, 3,825-point k-mesh for the density of states): 14 s on 16 vCPUs (AMD EPYC)."]}}